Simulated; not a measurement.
{"material": "amorphous SiO₂/largely crystalline HfO₂ with an oxide layer of 75% Sm and 25% Zr", "family": "dipole layers between amorphous silica and largely crystalline hafnia", "design": {"dopant": "Zr", "codopant": "Sm", "share": 75}, "added_cations_1e14_per_cm2": {"Sm": 5.44, "Zr": 1.81}, "method": "Learned potentials made this structure. NEP89 quenched the two films, and PET-MAD relaxed them, and then, with every mass set to 25 u, melted the middle of the stack at 5000 K, held it at 3200 K for 4.5 ps, cooled it to 1400 K in 9 ps and then to 100 K, and relaxed it. r²SCAN in our DFT code at 500 eV (PAW, Γ point, dipole correction) then relaxed it for up to 12 steps, towards 0.12 eV/Å. Atoms tagged 0 stayed where the potentials put them, and those tagged 2 moved as one body. The undoped stacks' and crystalline oxides' values were calculated beforehand in our DFT code, with the same PAW files. A threshold shift is the vacuum step of a blank, which is the same stack with a layer of HfO₂, less this stack's. The learned potential is poor for open 4f shells, so it melted Y in place of Sm, and only the DFT relaxation tells the two apart. There Sm is trivalent, with its 4f electrons held in the core, so their levels are left out of the gap.", "check_against_measurements": "This method missed its check: for six elements, differences between mean shifts were 0.32 V off, where 0.25 was allowed and predicting no change gives 0.44. That supports a large change's direction, and not its size. The other quantities are unchecked. No measured shift was compared for Sm. No measured shift was compared for Zr.", "limits": "There is no silicon channel, gate metal or fixed charge, and the layer was put at the interface by hand. The potentials have no explicit long-range electrostatics. PET-MAD's energies favour large dipoles more than r²SCAN's do, so it probably exaggerates differences between layers. The slab's free faces can set its gap. The melt's height is fixed by an assumed volume for each oxide, which the added thickness mostly repeats.", "note": "This is one small glass. Its step scatters from glass to glass by 0.6 to 1.2 V, depending on the layer, so only the mean of many is a prediction. A state's shares are as our DFT code divides it among the atoms, and another division would give other shares.", "caution": "Some of these results are doubtful; see the notes after them.", "zero_of_the_shifts": "The blank only adds HfO₂ to HfO₂, which should shift nothing, yet its vacuum step lies 0.26 ± 0.05 V from that of the stack with no layer, for an unknown cause. So the zero of these shifts is unsure by about that much, and those from the blank were mostly more negative than the measured ones.", "threshold_shift_of_all_cells_V": {"mean": -0.406, "standard_error": 0.067, "cells": 128, "mean_from_the_stack_with_no_layer": -0.142}, "r2SCAN": {"vacuum_step_hafnia_less_silica_eV": 0.201, "slab_gap_eV": 3.571, "highest_filled_state_shares": {"O": 0.96, "Si": 0.0, "Hf": 0.04, "Sm": 0.0, "Zr": 0.0}, "lowest_empty_state_shares": {"O": 0.6, "Si": 0.16, "Hf": 0.05, "Sm": 0.16, "Zr": 0.03}, "threshold_shift_V": -1.992, "largest_force_left_eV_per_angstrom": 0.098, "dopants": {"Sm": {"effective_coordination_number": 5.86, "oxygen_bond_angstrom": 2.355, "share_of_its_oxygens_on_Si": 0.26, "share_of_its_oxygens_on_Hf": 0.83}, "Zr": {"effective_coordination_number": 4.77, "oxygen_bond_angstrom": 2.041, "share_of_its_oxygens_on_Si": 0.33, "share_of_its_oxygens_on_Hf": 0.56}}, "Si_O_Si_bridges": 43, "oxygens_on_one_Si": 10, "O_O_bonds": 0}, "structure_from_the_learned_potentials": {"cell_angstrom": [10.5, 10.5, 29.0], "elements": "O O Si O Si O Si O O O O Si O Si O O Si O O O O O O Si O O O O Si O O O Si Si Si O O Si O O Si O Si O O Si Si O O Si O Si Si O Si Si O O O O O O O O O O O Si O O Si Si Hf O O Hf O Hf Hf O O O O O O Hf O Hf O O O O O Hf Hf O Hf Hf O O Hf Hf O O Hf Hf Hf O O Hf O Hf O O O O O O Hf Hf O O O Hf O Hf O O O O O O O O O O O O Hf O O O Hf Hf O O O Sm Sm Sm Sm O O O O Zr Zr O O O O Sm Sm O O", "tags": "111000110001001010101111110011110111101001001100010100001011100110110101222222112212222211212222122111211211212111222212121211211121111121121121111111111111111111111", "positions_angstrom": [[7.128, 2.901, 10.272], [5.37, 4.958, 9.934], [2.086, 7.342, 10.972], [10.055, 2.446, 8.831], [4.059, 4.326, 5.881], [10.076, 6.903, 7.673], [4.945, 5.922, 11.176], [10.219, 0.799, 14.047], [9.13, 8.247, 5.794], [6.52, 6.773, 7.636], [8.006, 0.011, 5.726], [5.111, 9.79, 10.709], [5.602, 4.932, 5.815], [1.937, 6.441, 5.573], [1.354, 7.484, 9.569], [5.473, 0.71, 6.464], [7.959, 6.986, 11.282], [7.048, 4.171, 7.868], [8.214, 8.036, 12.479], [9.766, 10.467, 7.579], [8.744, 0.672, 10.117], [5.6, 8.518, 9.803], [3.599, 10.27, 10.239], [2.262, 10.472, 11.131], [4.923, 2.762, 8.804], [1.236, 6.234, 11.751], [3.003, 5.303, 5.035], [2.064, 6.485, 7.198], [8.656, 1.401, 13.845], [0.109, 4.615, 13.353], [2.168, 3.199, 9.241], [9.102, 5.795, 11.367], [3.913, 1.186, 6.308], [7.474, 1.399, 10.852], [6.178, 3.714, 9.214], [6.162, 0.503, 10.577], [3.661, 6.936, 10.839], [9.46, 9.825, 6.089], [6.387, 6.568, 11.571], [7.665, 1.368, 7.921], [1.809, 9.397, 5.83], [7.98, 7.555, 9.728], [6.841, 5.403, 6.812], [6.835, 9.361, 7.84], [8.889, 2.885, 14.464], [0.805, 2.604, 9.9], [6.793, 7.977, 8.695], [0.389, 10.054, 5.305], [3.007, 0.001, 5.598], [4.01, 0.048, 13.444], [3.948, 2.685, 5.589], [3.412, 2.961, 8.25], [1.074, 7.456, 8.034], [0.328, 6.162, 5.268], [9.141, 1.09, 8.595], [9.542, 6.713, 6.146], [3.635, 9.445, 17.544], [3.537, 4.511, 7.362], [2.602, 0.509, 12.653], [4.667, 1.456, 13.932], [0.34, 3.746, 10.948], [3.166, 1.264, 7.753], [1.465, 8.93, 7.393], [3.08, 3.127, 15.493], [0.301, 9.468, 16.14], [2.218, 7.992, 5.068], [3.48, 9.675, 14.681], [0.027, 5.108, 11.855], [8.254, 5.712, 6.033], [1.228, 1.082, 10.51], [6.946, 0.243, 6.97], [4.572, 2.487, 15.223], [9.878, 8.748, 23.528], [2.874, 2.25, 21.959], [8.123, 4.654, 23.954], [8.127, 0.84, 22.439], [9.872, 2.252, 21.956], [4.625, 0.84, 22.442], [3.708, 7.887, 16.286], [8.081, 8.653, 16.198], [2.874, 7.498, 21.942], [1.126, 9.892, 23.96], [7.959, 5.738, 20.147], [8.129, 9.896, 23.96], [9.876, 4.971, 22.14], [6.377, 8.749, 23.532], [6.375, 10.225, 22.15], [1.128, 6.086, 22.422], [5.072, 1.564, 16.474], [4.146, 8.69, 20.023], [4.623, 9.896, 23.965], [1.506, 3.977, 18.531], [9.881, 7.498, 21.94], [2.876, 3.504, 23.54], [6.375, 3.507, 23.536], [8.124, 2.21, 23.911], [2.883, 4.635, 17.148], [9.874, 3.505, 23.538], [9.877, 10.225, 22.144], [10.072, 6.78, 18.043], [2.922, 10.171, 19.412], [6.197, 4.964, 19.494], [4.627, 2.208, 23.916], [10.18, 7.615, 14.337], [7.992, 7.258, 17.753], [1.126, 0.839, 22.438], [8.095, 1.777, 18.93], [1.084, 0.708, 20.188], [1.126, 7.45, 23.898], [9.995, 9.587, 19.972], [1.126, 4.648, 23.956], [0.337, 6.795, 16.164], [4.597, 0.727, 20.177], [4.606, 5.98, 20.225], [6.376, 4.972, 22.134], [8.129, 7.456, 23.893], [6.371, 2.251, 21.955], [2.878, 4.969, 22.142], [2.87, 7.122, 19.818], [8.127, 6.089, 22.42], [7.195, 5.722, 14.22], [4.627, 4.653, 23.956], [6.526, 2.984, 19.372], [2.876, 8.747, 23.53], [9.654, 3.006, 19.26], [9.595, 0.472, 16.282], [1.122, 2.205, 23.913], [1.409, 8.741, 19.613], [8.855, 6.133, 15.981], [2.774, 6.624, 17.835], [6.378, 7.502, 21.941], [5.45, 7.796, 15.088], [1.269, 6.082, 20.387], [4.463, 3.92, 18.217], [8.23, 0.355, 20.394], [9.761, 0.364, 18.348], [4.63, 7.455, 23.893], [7.875, 0.426, 14.918], [4.878, 1.938, 18.513], [2.876, 10.223, 22.146], [8.47, 8.468, 19.362], [6.466, 0.465, 18.329], [4.626, 6.088, 22.421], [0.885, 2.099, 18.58], [2.043, 7.61, 15.323], [1.809, 8.897, 11.6], [4.446, 5.255, 12.567], [1.169, 9.307, 14.2], [7.713, 4.1, 15.871], [6.305, 9.294, 19.918], [0.768, 3.19, 14.73], [6.194, 8.218, 17.952], [8.199, 2.161, 16.996], [6.955, 5.439, 17.698], [2.864, 1.496, 18.369], [8.215, 7.492, 14.449], [5.239, 5.785, 14.318], [0.48, 1.922, 16.581], [4.899, 9.68, 12.362], [5.631, 3.726, 15.016], [4.018, 5.788, 15.873], [6.178, 9.908, 16.417], [10.09, 5.141, 19.561], [7.921, 1.453, 12.408], [1.076, 4.959, 16.043]]}, "structure_after_r2SCAN": {"cell_angstrom": [10.5, 10.5, 29.0], "elements": "O O Si O Si O Si O O O O Si O Si O O Si O O O O O O Si O O O O Si O O O Si Si Si O O Si O O Si O Si O O Si Si O O Si O Si Si O Si Si O O O O O O O O O O O Si O O Si Si Hf O O Hf O Hf Hf O O O O O O Hf O Hf O O O O O Hf Hf O Hf Hf O O Hf Hf O O Hf Hf Hf O O Hf O Hf O O O O O O Hf Hf O O O Hf O Hf O O O O O O O O O O O O Hf O O O Hf Hf O O O Sm Sm Sm Sm O O O O Zr Zr O O O O Sm Sm O O", "tags": "111000110001001010101111110011110111101001001100010100001011100110110101222222112212222211212222122111211211212111222212121211211121111121121121111111111111111111111", "positions_angstrom": [[7.12, 2.837, 10.26], [5.379, 4.921, 9.885], [2.087, 7.282, 10.953], [10.055, 2.446, 8.831], [4.059, 4.326, 5.881], [10.076, 6.903, 7.673], [4.946, 5.856, 11.144], [10.246, 0.414, 13.883], [9.13, 8.247, 5.794], [6.52, 6.773, 7.636], [8.006, 0.011, 5.726], [5.094, 9.735, 10.619], [5.602, 4.932, 5.815], [1.937, 6.441, 5.573], [1.329, 7.414, 9.564], [5.473, 0.71, 6.464], [7.959, 6.943, 11.264], [7.048, 4.171, 7.868], [8.22, 7.967, 12.47], [9.766, 10.467, 7.579], [8.748, 0.621, 10.088], [5.552, 8.452, 9.729], [3.592, 10.249, 10.163], [2.282, 10.446, 11.094], [4.934, 2.735, 8.768], [1.229, 6.212, 11.779], [3.003, 5.303, 5.035], [2.064, 6.485, 7.198], [8.71, 1.066, 13.741], [0.05, 4.539, 13.358], [2.172, 3.19, 9.222], [9.104, 5.752, 11.324], [3.913, 1.186, 6.308], [7.452, 1.316, 10.814], [6.191, 3.675, 9.202], [6.148, 0.44, 10.46], [3.653, 6.864, 10.818], [9.46, 9.825, 6.089], [6.38, 6.525, 11.525], [7.665, 1.368, 7.921], [1.809, 9.397, 5.83], [7.978, 7.564, 9.726], [6.841, 5.403, 6.812], [6.835, 9.361, 7.84], [9.019, 2.537, 14.353], [0.814, 2.596, 9.898], [6.793, 7.977, 8.695], [0.389, 10.054, 5.305], [3.007, 0.001, 5.598], [4.077, -0.111, 13.371], [3.948, 2.685, 5.589], [3.42, 2.956, 8.243], [1.074, 7.456, 8.034], [0.328, 6.162, 5.268], [9.141, 1.09, 8.595], [9.542, 6.713, 6.146], [3.762, 9.124, 17.464], [3.537, 4.511, 7.362], [2.682, 0.451, 12.608], [4.811, 1.244, 13.865], [0.372, 3.736, 10.946], [3.166, 1.264, 7.753], [1.465, 8.93, 7.393], [3.204, 2.848, 15.435], [0.385, 9.104, 16.093], [2.218, 7.992, 5.068], [3.589, 9.478, 14.578], [0.012, 5.077, 11.88], [8.254, 5.712, 6.033], [1.242, 1.077, 10.513], [6.946, 0.243, 6.97], [4.7, 2.254, 15.163], [9.991, 8.423, 23.482], [2.987, 1.926, 21.913], [8.236, 4.33, 23.908], [8.24, 0.516, 22.393], [9.985, 1.928, 21.91], [4.738, 0.516, 22.396], [3.809, 7.501, 16.298], [8.204, 8.435, 16.174], [2.988, 7.174, 21.897], [1.239, 9.568, 23.914], [8.033, 5.446, 20.128], [8.242, 9.572, 23.914], [9.989, 4.646, 22.094], [6.49, 8.425, 23.486], [6.488, 9.901, 22.104], [1.241, 5.762, 22.376], [5.201, 1.37, 16.427], [4.215, 8.376, 19.959], [4.736, 9.571, 23.919], [1.6, 3.588, 18.416], [9.994, 7.174, 21.894], [2.99, 3.179, 23.495], [6.488, 3.182, 23.49], [8.237, 1.886, 23.866], [2.981, 4.309, 17.101], [9.987, 3.18, 23.492], [9.99, 9.9, 22.098], [10.202, 6.454, 17.936], [3.014, 9.855, 19.361], [6.305, 4.631, 19.47], [4.74, 1.884, 23.87], [10.231, 7.325, 14.244], [8.093, 6.953, 17.685], [1.239, 0.515, 22.392], [8.179, 1.392, 18.844], [1.17, 0.38, 20.103], [1.239, 7.126, 23.852], [10.121, 9.26, 19.924], [1.239, 4.324, 23.91], [0.418, 6.491, 16.058], [4.665, 0.428, 20.142], [4.726, 5.674, 20.178], [6.489, 4.647, 22.088], [8.242, 7.132, 23.848], [6.484, 1.927, 21.91], [2.991, 4.644, 22.096], [2.985, 6.787, 19.789], [8.24, 5.765, 22.374], [7.286, 5.516, 14.089], [4.74, 4.328, 23.91], [6.655, 2.659, 19.3], [2.989, 8.423, 23.484], [9.744, 2.609, 19.117], [9.631, 0.084, 16.196], [1.235, 1.881, 23.867], [1.515, 8.412, 19.555], [8.899, 5.905, 15.917], [2.905, 6.275, 17.803], [6.491, 7.177, 21.896], [5.512, 7.509, 15.013], [1.412, 5.727, 20.344], [4.539, 3.618, 18.209], [8.353, 0.021, 20.337], [9.849, -0.008, 18.251], [4.743, 7.131, 23.848], [7.911, 0.088, 14.774], [4.965, 1.637, 18.488], [2.989, 9.899, 22.101], [8.615, 8.132, 19.274], [6.513, 0.148, 18.287], [4.74, 5.763, 22.375], [0.97, 1.715, 18.431], [2.172, 7.289, 15.272], [1.84, 8.86, 11.522], [4.464, 5.104, 12.484], [1.267, 9.026, 14.093], [7.829, 3.793, 15.808], [6.418, 8.927, 19.898], [0.889, 2.888, 14.563], [6.27, 7.825, 17.849], [8.268, 1.72, 16.888], [7.1, 5.101, 17.688], [2.964, 1.143, 18.273], [8.271, 7.286, 14.406], [5.338, 5.541, 14.239], [0.543, 1.553, 16.438], [4.919, 9.545, 12.244], [5.743, 3.481, 14.886], [4.169, 5.449, 15.838], [6.173, 9.639, 16.294], [10.18, 4.78, 19.505], [7.879, 1.268, 12.362], [1.182, 4.655, 15.962]]}, "notes_on_the_results": {"known_limit": "Where our DFT code holds a lanthanide's 4f shell in the core, it uses pslibrary's PAW files with an added f projector. That projector was set by agreement with VASP, so a repeat in VASP isn't wholly independent. "}, "run_times": ["melt and quench of 2 cells with the learned potential PET-MAD, 64 runs (165 atoms): 2,221 to 6,675 s each on 4 vCPUs (AMD EPYC, Intel Xeon).", "r²SCAN relaxation in our DFT code, 128 runs (165 atoms): 161 to 1,222 s each on 16 vCPUs (AMD EPYC, Intel Xeon).", "HSE06 single point in our DFT code, 4 runs (165 atoms): 526 to 1,057 s each on 16 vCPUs (AMD EPYC, Intel Xeon)."]}